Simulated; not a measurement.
{"formula": "YCo2GeN", "space_group": "Cmcm", "property": "magnetic ground state among collinear orders", "method": {"name": "r²SCAN", "program": "dft", "known_error": "On metals of V to Ni other than oxides and halides in our tests, it told rightly whether a magnet has a net moment or is an antiferromagnet in 82 of 96, made strong magnets' net moments 14% too large on average, and gave moments to 13 of 22 that have no magnetic order. Its competing phases and elements may have used any of our builds. Put on one zero, their energies agreed within 0.13 meV per atom in nine of ten, but about one magnetic run in fifty ended in another state."}, "notes": ["The moments are spins alone, and a site's is that within a sphere whose radius is about 0.4 of its atom's shortest bond.", "Plain r²SCAN's moments in the antiferromagnetic metals that we tested were about right where the measured ones are large, but 1 to 2 μB too high where those are about 2 μB or less. Plain r²SCAN also gives moments, small or large, to many metals that have no magnetic order.", "r²SCAN puts the magnetic metals Cr, Fe and Co too low in energy beside many of their compounds, so this crystal's energy above the hull may be too high."], "caution": "Some of these results are doubtful; see the notes after them.", "structure": {"cell": {"a": 3.544, "b": 10.973, "c": 6.841}, "sites": [["Y", "4c", 0, 0.4599, 0.25], ["Co", "8f", 0, 0.162, 0.0522], ["Ge", "4c", 0, 0.7332, 0.25], ["N", "4a", 0, 0, 0]], "relaxed_in": "r²SCAN", "starting_structure": "a calculated one from the Alexandria database"}, "values": {"magnetic_order": "antiferromagnetic", "kind_of_order_is_decided_in_this_method": false, "net_moment_μB_per_formula_unit": 0.0, "site_moments_μB": {"Co": [0.99, -0.99, 0.94, -0.94], "Ge": [0.04, -0.04, 0.0], "N": [0.15, -0.15]}, "list_of_orders": [{"order": "the ground state's order (spins opposed in half of the Co–Co pairs at 2.69 Å, none at 2.72 Å, none at 3.62 Å and none at 7.43 Å)", "energy_meV_per_magnetic_atom": -0.4}, {"order": "parallel spins", "energy_meV_per_magnetic_atom": 0}, {"order": "spins opposed in all of the Co–Co pairs at 2.69 Å, none at 2.72 Å, none at 3.62 Å and none at 7.43 Å", "energy_meV_per_magnetic_atom": 4.2}, {"order": "spins opposed in none of the Co–Co pairs at 2.69 Å, half at 2.72 Å, none at 3.62 Å and all at 7.43 Å", "energy_meV_per_magnetic_atom": 17.7}, {"order": "spins opposed in none of the Co–Co pairs at 2.69 Å, none at 2.72 Å, all at 3.62 Å and all at 7.43 Å", "energy_meV_per_magnetic_atom": 24}]}, "ground_state": {"method": "r²SCAN", "program": "dft", "energy_above_hull_meV_per_atom": 121}, "notes_on_the_results": {"notes": ["By their coarse meshes of k-points, the list's energies can be several meV off.", "The magnetic order is undecided, since the lowest states are too close to rank with confidence. One of them has a net moment of 1.9 μB per formula unit, and the values are for another. Spins are opposed in 1/6 of the Co–Co pairs at 2.71 Å and in none at 3.54 Å. The pairs that N bridges at over 140° are Co–N–Co at 3.63 Å (180°), all parallel.", "This is the lowest state found from 16 collinear starts. The list's distances and energies, per Co, are from rougher runs with fewer k-points, on the structure relaxed from parallel spins. With the two compared states relaxed and with the full k-points, this state lies 0.8 meV per Co below parallel spins. The list leaves out further states, from +20 up."]}}